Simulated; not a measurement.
{"step": "SiF* + H* → HF* + Si*", "face": "Rh(211)", "about": "Part of a network of reactions for the thermal atomic layer deposition of Rh on itself. The slab was cut from the crystal at rev-vdW-DF2's lattice (a = 3.811 Å), and is 8.4 Å thick, with its lowest 50% of atoms held. It has (111) terraces three atoms wide, between (100) steps. In rev-vdW-DF2's tests of this slab with Cl, CO and an adatom, a finer k-mesh than the energies' moved an energy of adsorption by up to 0.02 eV (1.3%), a wider cell (where the site was the same) by 0.006 eV (0.4%), and more held layers by 0.03 eV (1.7%), where the percentages are of those energies' mean size. The clean slab has no moment in rev-vdW-DF2, but r²SCAN+rVV10 has a magnetic state that is 2 meV an atom lower, which isn't used.", "method": "Plane-wave PAW DFT in our DFT code. rev-vdW-DF2 made the structures and vibrations, from starts that learned potentials proposed, and r²SCAN+rVV10, optB88-vdW and RPBE are single points on those structures. optB88-vdW is close kin to rev-vdW-DF2, so their agreement shows little, and RPBE has no dispersion, so it binds large fragments too weakly. A star marks what is adsorbed. Each fragment is alone in its cell on a clean face, where a film that grows is crowded and rough. Energies are electronic, with no zero-point energy unless they say so. The slab is Rh72, with its lowest 36 atoms held, in a cell of 1.07 nm² by 25 Å, with a dipole correction. Its k-mesh is 2×2 shifted for structures and 3×3 for energies, which are extrapolated from a Gaussian smearing of 0.2 eV. Each energy had a search for lower electronic states. rev-vdW-DF2's also tested for a magnet, and the other methods have spin only where it found one. Wavenumbers are with the slab held still, so by the reduced mass the stretch of a bond to one of its atoms is too low, by up to about half where that atom is much the lighter. Reactants and products are each at their lowest found, and apart, from runs that aren't among those timed here. Atoms count as bonded within 1.22 times the sum of their covalent radii plus 0.1 Å, and hollows of different stacking aren't told apart.", "search": "The learned potential PET-MAD began 18 scans and 40 guesses with the bonds half made, and refined the lowest, which it also tried at 24 other places. Another learned potential climbed from 32 copies of the lowest tops. DFT tried 2 of the lowest paths, and a lower one may exist. Moves between sites and conformers are taken to be faster than the step. One calculator jumped between all these structures, which is the likely cause of any warning on its trajectory's energy.", "known_errors": ["Against 15 barriers of small molecules on Ru, Rh, Ir and NiAl, derived from measurements (three are those of functionals that match molecular beams, one of them RPBE), the mean absolute error was 0.41 eV (46% of the mean size) in rev-vdW-DF2, 0.50 (55%) in r²SCAN+rVV10, 0.35 (39%) in optB88-vdW and 0.16 (18%) in RPBE. On average rev-vdW-DF2 put the 7 from the gas 0.56 eV (77%) too low, the 5 splittings on the surface 0.29 eV (31%) too low and the 3 recombinations 0.28 eV (22%) too high. In rev-vdW-DF2, 29 differences between them of over 0.2 eV (0.87 on average) were 58% off, and 86% had the right sign. So rev-vdW-DF2 missed our pass mark (0.2 eV and 25%, with differences under 50% off and 85% right in sign). RPBE met it. Trends between faces are barely tested. No measured case had a halogen, a precursor or a large ligand, or was on Mo or a silicide.", "A random 162 steps were searched again on PET-MAD alone, about three times as hard and from another seed. In rev-vdW-DF2 its top was over 0.1 eV lower (about 14% of a typical barrier) in 24, and that much higher in 11. Only 10 of the lower ones were converged saddles that lead to the products, and those were at most 0.5 eV lower.", "As a test of the program alone, VASP made r²SCAN+rVV10 single points on the same structures for 1099 steps of smaller fragments without spin. Its barriers differed from our DFT code's by a mean 0.004 eV (0.6% of their mean size), and by at most 0.03."], "outcome": "The top is a saddle that was converged on DFT's forces, with a negative curvature along its mode. DFT relaxations from its two sides gave the structures before and after it. Those could stop at 0.05 eV/Å, so either may be a shelf and no true minimum.", "top_above_the_reactants_eV": {"rev-vdW-DF2": 1.89, "r²SCAN+rVV10": 2.13, "optB88-vdW": 1.94, "RPBE": 1.88, "range": "0.25 eV, 13% of their mean size (0.24 eV without RPBE)"}, "reaction_energy_eV": {"rev-vdW-DF2": 1.65, "r²SCAN+rVV10": 1.84, "optB88-vdW": 1.65, "RPBE": 1.56, "range": "0.28 eV, 17% of their mean size (0.19 eV without RPBE)", "signs": "agree"}, "rates": {"about": "By transition-state theory, at kT/h over the highest in free energy of the top and the two sides, with no tunnelling, diffusion or count of equivalent paths. Where two fragments meet, a constant is per site, and is to be multiplied by both coverages. The adsorbate's atoms vibrate harmonically on a rigid slab, with imaginary modes and those under 50 cm⁻¹ raised to that, which understates the entropy of what is loosely bound.", "°C": [200, 300, 400], "forward": {"rev-vdW-DF2_zero_point_change_to_the_top_eV": -0.01, "rev-vdW-DF2_prefactor_over_the_top_at_300_°C_per_s": "1.0e+13", "log10_rate_constant_per_s": {"rev-vdW-DF2": [-7.0, -3.5, -1.0], "r²SCAN+rVV10": [-9.6, -5.6, -2.8], "optB88-vdW": [-7.5, -3.9, -1.4], "RPBE": [-6.9, -3.4, -0.9], "range": [2.7, 2.2, 1.9], "range_without_RPBE": [2.6, 2.1, 1.8]}}, "backward": {"rev-vdW-DF2_zero_point_change_to_the_top_eV": -0.06, "rev-vdW-DF2_prefactor_over_the_top_at_300_°C_per_s": "7.6e+11", "log10_rate_constant_per_s": {"rev-vdW-DF2": [10.0, 10.3, 10.5], "r²SCAN+rVV10": [9.4, 9.8, 10.1], "optB88-vdW": [9.4, 9.8, 10.1], "RPBE": [9.1, 9.6, 9.9], "range": [0.9, 0.7, 0.6], "range_without_RPBE": [0.6, 0.5, 0.4]}}}, "in_rev-vdW-DF2": {"apart": {"SiF*": "Si to 5 Rh", "H*": "H to 2 Rh", "HF*": "no bond to the slab", "Si*": "Si to 5 Rh"}, "along_the_path": {"before": {"eV_against_the_top_on_the_structures_mesh": -1.83, "parting_F1–Si2_Å": 1.61, "forming_F1–H3_Å": 3.4, "bonded": "Si to 5 Rh; H to 3 Rh"}, "top": {"eV_against_the_top_on_the_structures_mesh": 0.0, "parting_F1–Si2_Å": 2.06, "forming_F1–H3_Å": 1.04, "bonded": "Si to 5 Rh"}, "after": {"eV_against_the_top_on_the_structures_mesh": -0.17, "parting_F1–Si2_Å": 4.12, "forming_F1–H3_Å": 0.96, "bonded": "Si to 5 Rh"}}, "at_the_top": {"bonds_to_the_slab_Å": {"Si2–Rh(s)": [2.34, 2.34, 2.38, 2.38, 2.75]}, "own_bonds_Å": {"F1–Si2": 2.06, "F1–H3": 1.04}, "bader_charge_e": 0.83, "bader_charges_e": {"F1": -0.75, "Si2": 1.02, "H3": 0.56}, "work_function_eV": {"clean": 5.15, "with_it": 5.19}, "d_band_centre_of_the_bonded_atoms_when_clean_eV": -1.76, "largest_move_of_a_slab_atom_Å": 0.09, "wavenumbers_cm-1": "201i 51 153 253 274 301 519 707 1947", "structure_Å": "F1 0.00 0.00 2.06; Si2 -0.81 -0.99 0.44; H3 0.52 0.63 1.42; Rh(s) -1.66 0.19 -1.39; Rh(s) 0.51 -1.59 -1.39; Rh(s) 0.79 0.97 -0.63; Rh(s) -0.95 -3.34 0.05; Rh(s) -3.08 -1.60 0.05"}}, "run_times": ["a search for a fragment's poses with the learned potential PET-MAD (74 atoms): 165 s on 16 vCPUs (Intel Xeon).", "a search for a step's saddles with the learned potential PET-MAD (75 atoms): 1,921 s on 16 vCPUs (Intel Xeon).", "rev-vdW-DF2 search for a saddle and its ends in our DFT code, with the learned potential PET-MAD choosing the steps (75 atoms): 1,371 s on 16 vCPUs (Intel Xeon).", "rev-vdW-DF2 relaxation of a slab in our DFT code (72 atoms): 34 s on 16 vCPUs (AMD EPYC).", "rev-vdW-DF2 single point on a slab in our DFT code, with a search for lower electronic states, 3 runs (72 to 75 atoms): 25 to 782 s each on 16 vCPUs (AMD EPYC, Intel Xeon).", "r²SCAN+rVV10 single point on a slab in our DFT code, with a search for lower electronic states, 2 runs (72 to 75 atoms): 122 to 135 s each on 16 vCPUs (AMD EPYC).", "optB88-vdW single point on a slab in our DFT code, with a search for lower electronic states, 2 runs (72 to 75 atoms): 38 to 46 s each on 16 vCPUs (AMD EPYC).", "RPBE single point on a slab in our DFT code, with a search for lower electronic states, 2 runs (72 to 75 atoms): 29 to 134 s each on 16 vCPUs (AMD EPYC, Intel Xeon).", "searches for saddles and their ends with a learned potential, and not DFT (75 atoms): 43 s on one shared H100.", "rev-vdW-DF2 force constants of an adsorbate by finite differences in our DFT code (75 atoms): 336 s on 16 vCPUs (AMD EPYC)."]}